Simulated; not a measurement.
{"fragment": "CCO", "formula": "C2O", "covered_by": "CHC*, 4 in the cell, or 3.7 a nm²", "face": "Rh(211)", "about": "Part of a network of reactions for the thermal atomic layer deposition of Rh on itself. The slab was cut from the crystal at rev-vdW-DF2's lattice (a = 3.811 Å), and is 8.4 Å thick, with its lowest 50% of atoms held. It has (111) terraces three atoms wide, between (100) steps. In rev-vdW-DF2's tests of this slab with Cl, CO and an adatom, a finer k-mesh than the energies' moved an energy of adsorption by up to 0.02 eV (1.3%), a wider cell (where the site was the same) by 0.006 eV (0.4%), and more held layers by 0.03 eV (1.7%), where the percentages are of those energies' mean size. The clean slab has no moment in rev-vdW-DF2, but r²SCAN+rVV10 has a magnetic state that is 2 meV an atom lower, which isn't used.", "method": "Plane-wave PAW DFT in our DFT code. rev-vdW-DF2 made the structures and vibrations, from starts that learned potentials proposed, and r²SCAN+rVV10, optB88-vdW and RPBE are single points on those structures. optB88-vdW is close kin to rev-vdW-DF2, so their agreement shows little. RPBE has no dispersion, so it binds large fragments too weakly, to the slab and to each other. A star marks what is adsorbed. Energies are electronic, with no zero-point energy unless they say so. PET-MAD ran with D3 dispersion. The slab is Rh72, with its lowest 36 atoms held, in a cell of 1.07 nm² by 25 Å, with a dipole correction. Its k-mesh is 2×2 shifted for structures and 3×3 for energies, which are extrapolated from a Gaussian smearing of 0.2 eV. Each energy had a search for lower electronic states. rev-vdW-DF2's also tested for a magnet, and the other methods have spin only where it found one. In a bond or a structure the slab's atoms are marked (s) and the layer's (l), and z is from the slab's highest atom under the layer alone. Atoms count as bonded within 1.22 times the sum of their covalent radii plus 0.1 Å, and hollows of different stacking aren't told apart. Wavenumbers are with the slab held still, so by the reduced mass the stretch of a bond to one of its atoms is too low, by up to about half where that atom is much the lighter. The layer is held still too, so the stretch of a heavy atom's bond to one of its light atoms can be several times too low. The layer's copies are spectators, and whatever the equation names is added to them. Every structure has that same count, which stay whole on the slab but are arranged anew, and its energy is taken against the layer alone, as its own search arranged it, which needn't be the lowest way. What is added can squeeze the spectators into the rest of a small cell, which can cost more than on a wide face at this coverage. Only a metal atom that is added, bare or in a complex, may bond to spectators, and not if one of its ligands is their like. Any other bond to one counts as another species, and so as another step. Whether such a layer would form, or last at a process's temperature, isn't tested here.", "the_layer_alone_in_rev-vdW-DF2": {"copies_by_their_bonds": {"C to 2 Rh; C to 3 Rh": 4}}, "known_errors": ["Against 9 binding energies of H, O and small molecules on Ru, Rh and Ir, derived from measurements, the mean absolute error was 0.33 eV (29% of the mean size) in rev-vdW-DF2, 0.49 (43%) in r²SCAN+rVV10, 0.33 (29%) in optB88-vdW and 0.29 (25%) in RPBE. In rev-vdW-DF2, all of them were too strong. RPBE's error is mostly that of NH₃ and two alkanes, which it binds too weakly or not at all. In rev-vdW-DF2, 7 differences between them of over 0.2 eV (0.61 on average) were 25% off, and 100% had the right sign. So rev-vdW-DF2 missed our pass mark (0.2 eV and 25%, with differences under 50% off and 85% right in sign). Trends between faces are barely tested. No measured case had a halogen, a precursor or a large ligand, or was on Mo or a compound.", "No measured case had B, Si, P, a bare cluster or a C–C scission, and the error in an energy of formation grows with each atom.", "That check is of clean faces. Among spectators only two values were checked, water's binding among O on Ru and CO's barrier to burning among O on Rh (with 0.44 of a layer, against the measured 0.5), and the mean absolute error was 0.18 eV (20% of the mean size) in rev-vdW-DF2, 0.33 (37%) in r²SCAN+rVV10, 0.18 (21%) in optB88-vdW and 0.27 (30%) in RPBE. These are too few for a pass.", "A lower arrangement may exist. A fragment that is no step's reactant has seldom had such a start.", "Of 161 random states and tops on covered faces, a search twice as long from another seed found one lower by over 0.1 eV for 29 (18%), by 1.12 eV at most, and only a higher one for 25. It found one for 1 of the 2 that had none.", "In 14 random cases with no spin in the narrower cells, VASP's r²SCAN+rVV10 gave the saddles' heights over their two ends within 0.008 eV of this program's on average (1.0% of their mean size), and 0.04 eV at worst."], "search": "The learned potential PET-MAD relaxed 68 starts, and then 32 changes to the lowest. Some were set aside, as a spectator broke up (10 starts). Another learned potential relaxed the lowest again. DFT relaxed 5 of the proposed structures.", "reaction": "2 CH4(g) + H2O(g) → CCO* + 5 H2(g)", "its_energy_eV": {"covered": {"rev-vdW-DF2": 2.87, "r²SCAN+rVV10": 3.21, "optB88-vdW": 2.85, "RPBE": 3.67, "range": "0.82 eV, 26% of their mean size (0.36 eV without RPBE)", "signs": "agree"}, "clean": {"rev-vdW-DF2": 2.47, "r²SCAN+rVV10": 2.71, "optB88-vdW": 2.52, "RPBE": 3.3}}, "rise_from_the_clean_face_eV": {"rev-vdW-DF2": 0.39, "r²SCAN+rVV10": 0.49, "optB88-vdW": 0.33, "RPBE": 0.37, "range": "0.16 eV, 41% of their mean size (0.16 eV without RPBE)", "signs": "agree"}, "in_rev-vdW-DF2": {"bonded": "C to 3 Rh; C to 1 Rh", "bonded_on_the_clean_face": "C to 3 Rh; C to 2 Rh", "bonds_to_the_slab_Å": {"C1–Rh(s)": [1.97, 1.97, 2.1], "C2–Rh(s)": [2.12]}, "own_bonds_Å": {"C1–C2": 1.4, "C2–O3": 1.19}, "bader_charge_e": -0.47, "bader_charges_e": {"C1": -0.3, "C2": 0.89, "O3": -1.06}, "work_function_eV": {"the_layer_alone": 4.57, "with_it": 4.87}, "wavenumbers_cm-1": "73 142 261 345 395 513 531 1016 1847", "to_the_nearest_spectators_Å": ["C2–C(l) 3.46", "C2–C(l) 3.46", "C1–C(l) 3.57"], "structure_Å": "C1 0.00 0.00 0.89; C2 -0.85 -1.03 1.30; O3 -1.39 -1.70 2.13; Rh(s) -0.78 -0.96 -0.81; Rh(s) -0.45 1.67 -0.05; Rh(s) 1.73 -0.11 -0.05; C(l) -3.99 -0.78 -0.13; C(l) 0.03 -4.06 -0.13; C(l) -0.51 3.54 0.80"}, "run_times": ["a search for a fragment's layers with the learned potential PET-MAD (126 atoms): 5,119 s on 16 vCPUs (AMD EPYC).", "anneals by molecular dynamics, and relaxations with a learned potential, and not DFT (84 atoms): 126 s on one shared H100.", "relaxations with a learned potential, and not DFT, 2 runs (84 to 87 atoms): 1 to 2 s each on one shared H100.", "rev-vdW-DF2 relaxation of a slab in our DFT code, 10 runs (84 to 87 atoms): 96 to 300 s each on 16 vCPUs (AMD EPYC, Intel Xeon).", "rev-vdW-DF2 single point on a slab in our DFT code, with a search for lower electronic states, 4 runs (84 to 87 atoms): 45 to 1,275 s each on 16 vCPUs (AMD EPYC, Intel Xeon).", "a search for a fragment's poses with the learned potential PET-MAD (75 atoms): 156 s on 16 vCPUs (AMD EPYC).", "a search for a fragment's poses among spectators with the learned potential PET-MAD (87 atoms): 266 s on 16 vCPUs (Intel Xeon).", "r²SCAN+rVV10 single point on a slab in our DFT code, with a search for lower electronic states, 2 runs (84 to 87 atoms): 267 to 376 s each on 16 vCPUs (Intel Xeon).", "optB88-vdW single point on a slab in our DFT code, with a search for lower electronic states, 2 runs (84 to 87 atoms): 75 to 132 s each on 16 vCPUs (AMD EPYC, Intel Xeon).", "RPBE single point on a slab in our DFT code, with a search for lower electronic states, 2 runs (84 to 87 atoms): 44 to 55 s each on 16 vCPUs (AMD EPYC, Intel Xeon).", "rev-vdW-DF2 force constants of an adsorbate by finite differences in our DFT code (87 atoms): 537 s on 16 vCPUs (Intel Xeon)."]}